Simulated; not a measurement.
{"formula": "BaGe2O5", "space_group": "Cmce", "property": "point defect", "of": {"defect": "O vacancy", "site": ["O", "8e", 0.25, 0.2536, 0.25]}, "method": {"name": "HSE06 supercell at one k-point, with the atoms held where r²SCAN left them after a search in PBEsol, and corrected for its size", "program": "VASP 6.6.1, with our DFT code for the band gap and the permittivities, and pydefect 0.10.1 for the correction", "known_error": "Seven anion vacancies' levels were 0.5 eV from measured ones on average."}, "notes": ["The remaining notes are on the crystal's structure and ground state.", "The measured crystal that matches it was made under high pressure, and may be only metastable at normal pressure.", "The gap in r²SCAN is typically 20 to 30% too narrow, by our tests."], "caution": "Some of these results are doubtful; see the notes after them.", "structure": {"cell": {"a": 5.546, "b": 9.874, "c": 14.359}, "sites": [["Ba", "8f", 0, 0.1629, 0.0806], ["Ge", "8f", 0, -0.0041, 0.359], ["Ge", "8f", 0, 0.1721, 0.8176], ["O", "8e", 0.25, 0.2536, 0.25], ["O", "8f", 0, -0.0055, 0.2386], ["O", "8f", 0, 0.1676, 0.3989], ["O", "16g", 0.2437, 0.0903, 0.9063]], "relaxed_in": "r²SCAN", "starting_structure": "a measured one from the Crystallography Open Database"}, "values": {"host_band_gap_eV": 3.91, "stable_charges": [2, 0], "further_charges_may_be_stable": true, "transition_levels": [{"charges": "+2/0", "above_valence_band_eV": 3.15, "below_conduction_band_eV": 0.76}]}, "ground_state": {"method": "r²SCAN", "program": "our DFT code", "energy_above_hull_meV_per_atom": 29, "magnetic_order": "none"}, "notes_on_the_results": {"notes": ["Charges from +2 to 0 were calculated, in a supercell of 96 atoms whose images lie 9.7 Å apart. There, at one mean-value k-point, away from Γ, VASP relaxed nine defect structures with PBEsol, and then, with r²SCAN, the best at each charge that the defect held. A relaxation stops, often at its first step in the second functional, once it is predicted to gain under 4 meV more in the first or 8 meV in the second, and that gain is counted. One that runs out of steps may have up to 50 meV left. The size correction (after Kumagai and Oba) uses a static permittivity of 11.1 to 14.9 by axis. Of three sites it is on the one that is lowest at a charge of +2, by 1.32 and 1.74 eV in PBEsol. Its other charges were started only there, and on another site its levels may differ. Of the four sites that O has, only three were calculated.", "VASP then ran HSE06 on four of the defect's structures and on the perfect cell, with the atoms held. Those are the states that were stable in r²SCAN or might become so, and the hybrid hasn't tested any other charge. The valence-band top is the perfect cell's highest level, moved by r²SCAN's step from its k-point to the true top, and the gap of 3.9 eV is HSE06's by our DFT code.", "As the Fermi level rises through the gap, the defect's charge seems to go from +2 to 0. (+2/0) lies 3.15 eV above the valence-band top and 0.76 eV below the conduction-band bottom. It takes more than one electron at once (negative U), and there the charge +1 lies 0.11 eV higher. No negative state was found to be stable in the gap.", "Counting from the valence-band top, the study from r²SCAN's energies, in the same gap, has (+2/+1) at 2.71 eV; (+1/0) unsettled at 3.35 eV. That study's energy at a charge of +1 isn't plain r²SCAN's, whose self-interaction tends to spread a carrier. The trapped electron's energy is taken from its orbital, as calculated in the same structure without that carrier. Not all of that study's levels are settled.", "At a charge of +2, its 2 nearest Ge (at first 1.84 Å away) move about 0.35 Å outwards. At a charge of 0, its 2 nearest Ge (at first 1.84 Å away) move about 0.15 Å inwards.", "With self-interaction taken out, the study in r²SCAN traps an electron 1.20 eV from the conduction-band bottom, at a charge of +1. Methods can differ by half an eV or more on such a carrier, even on one structure.", "No run was made at a negative charge, since the search stops where PBEsol shows no level of the defect's own for more electrons, so such a state isn't ruled out.", "The study in r²SCAN has these doubts, which the hybrid hasn't tested. A separate search, for the crystal's neutral vacancies, which our DFT code relaxed from a learned potential's guesses, found this defect lower, with a formation energy at the valence-band top of 0.34 eV at a charge of 0, though perhaps on another site. So a stable charge or a level may be missing or wrong here.", "HSE06 often makes so wide a gap too narrow, by a few tenths of an eV or, in the widest, by over 2 eV, so levels may lie further from one edge or both than is given, and one just inside the true gap may be missed."]}, "run_times": {"this_property": ["Our DFT code, r²SCAN single point (32 atoms, 32 k-points): 18 s on 4 vCPUs (AMD EPYC).", "Our DFT code, HSE06 single point (32 atoms, 32 k-points): 2.7 min on 16 vCPUs (AMD EPYC).", "Our DFT code, r²SCAN single point with band energies (32 atoms, 54 k-points, bands at 4 k-points): 33 s on 4 vCPUs (AMD EPYC).", "Our DFT code, r²SCAN DFPT Γ-point phonons, permittivity and Born charges with their ground state (32 atoms, 50 k-points, further k-points of its own for the field's response): 3.4 min on 16 vCPUs (AMD EPYC).", "pydefect, finite-size charge corrections, 17 runs: 2 to 5 s each on 4 vCPUs (AMD EPYC), summing to 45 s.", "Its runs, timed or not, include those on the perfect crystal, and the semilocal search for the defect's structures."]}}